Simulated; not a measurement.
{"formula": "Na2WO4", "space_group": "Fd-3m", "property": "relaxed structure and formation energy", "method": {"name": "r²SCAN", "program": "dft", "known_error": "On oxides and halides in our tests, it missed measured formation enthalpies by 0.07 eV per atom and volumes by 1% on average. Its competing phases and elements may have used any of our builds. Put on one zero, their energies agreed within 0.13 meV per atom in nine of ten, but about one magnetic run in fifty ended in another state."}, "notes": ["A learned potential took the relaxation's first steps, and DFT finished it. No distortion of lower symmetry was looked for, except any that an order of spins or orbitals brings, so the crystal may be unstable against one.", "The values with spin–orbit coupling rest on a further run, with no atom moved. All the others leave it out.", "The hull is built from a list of measured and predicted phases of these elements, in the same method. Most of those were relaxed by a learned potential and then loosely by DFT, which in a few left the potential's cell as it was.", "In our tests the cohesive energies of 22 transition metals missed by 0.4 eV per atom on average, and a compound carries its elements' errors in proportion.", "The formation energy is relative to bcc Na, bcc W and O₂ molecules.", "In a wide-gap oxide of Ti, V, Nb, Ta, Mo or W, the gap in r²SCAN is typically 0 to 15% below the measured edge of absorption, by our tests."], "values": {"formation_energy_eV_per_atom": -2.339, "energy_above_hull_meV_per_atom": 0, "cohesive_energy_eV_per_atom": 5.41, "band_gap_eV": 5.71, "gap_is_direct": false, "least_direct_gap_eV": 5.74, "density_g_per_cm3": 5.2, "volume_Å3_per_atom": 13.41, "magnetic_order": "none", "formation_energy_with_spin_orbit_eV_per_atom": -2.332, "band_gap_with_spin_orbit_eV": 5.68, "least_direct_gap_with_spin_orbit_eV": 5.71, "dimensions_of_bonding": 3, "is_polar": false, "nearest_neighbours_Å": {"W–O": 1.78, "Na–O": 2.38}, "neighbours": {"Na": "6 O at 2.38 Å [NaO₆ octahedron, angles 85 to 95°]", "W": "4 O at 1.78 Å [WO₄ tetrahedron]", "O": "1 W at 1.78 Å and 3 Na at 2.38 Å"}, "shortest_distances_of_other_pairs_Å": {"Na–Na": 3.21, "Na–W": 3.77, "W–W": 3.94}, "lowest_mixture_of_other_formulas": [{"formula": "Na2W2O7", "space_group": "Cmce", "share_of_atoms": 0.524, "formation_energy_eV_per_atom": -2.338, "structure_is_from": "the Materials Project"}, {"formula": "Na4WO5", "space_group": "P-1", "share_of_atoms": 0.476, "formation_energy_eV_per_atom": -2.176, "structure_is_from": "the Materials Project"}], "energy_above_that_mixture_meV_per_atom": -78}, "measured": ["Measured at 298 K: a = 9.130 Å (Fortes, Acta Crystallographica E, 2015; COD 2240656). The relaxed volume is 1.3% smaller. In the measured cell, the relaxed fractional coordinates put every atom within 0.01 Å of its measured place.", "The measured enthalpy of formation is −2.287 eV per atom, at 298 K, by reaction calorimetry, taken here to be of the form with space group Fd-3m (assessed by Benalia et al., Journal of Physical and Chemical Reference Data, 2023).", "The measured heat capacity is 19.97 J/(K·mol of atoms), at 298 K (quoted on the web site chemeo.com).", "The measured standard entropy is 23.01 J/(K·mol of atoms), with the heat capacity extrapolated below 51 K, at 298 K, by low-temperature calorimetry (assessed by Benalia et al., Journal of Physical and Chemical Reference Data, 2023).", "The measured highest Raman-active phonon that isn't an LO mode is 925 cm⁻¹, at room temperature, by Raman spectroscopy (Ubaldini et al., Molecules, 2023).", "The measured static permittivity is 5.6, at 13.1 GHz, by microwave dielectric measurement, on a sintered ceramic (Yuan et al., Journal of the American Ceramic Society, 2018).", "The measured refractive index is 1.679, for white light, by immersing grains in oils, on a powder (Swanson et al., NBS Monograph 25, Section 1, 1962).", "A measured enthalpy of formation is usually for about 298 K, and from the elements in their standard states. It includes zero-point motion and the heat that the compound and its elements take up from 0 K, which a calculated formation energy leaves out.", "Measured: formation enthalpy -1545 kJ/mol (reaction calorimetry).", "Measured: formation enthalpy -1545 kJ/mol, or -2.287 eV/atom (reaction calorimetry).", "Measured: formation enthalpy -1543.9 kJ/mol, or -2.2859 eV/atom.", "Measured: volume 13.59 Å³/atom (298 K, diffraction)."], "structure": {"origin_choice": 2, "cell": {"a": 9.089}, "sites": [["Na", "16c", 0, 0, 0], ["W", "8b", 0.375, 0.375, 0.375], ["O", "32e", 0.2617, 0.2617, 0.2617]], "relaxed_in": "r²SCAN", "before_relaxation": {"source": "a measured one from the Crystallography Open Database", "space_group": "Fd-3m", "origin_choice": 2, "cell": {"a": 9.13}, "sites": [["Na", "16c", 0, 0, 0], ["W", "8b", 0.375, 0.375, 0.375], ["O", "32e", 0.2622, 0.2622, 0.2622]]}}, "notes_on_the_results": {"notes": ["Through its 6 O, Na shares edges with 6 Na, and corners with 6 W. Through its 4 O, W shares corners with 12 Na.", "Learned potentials relaxed some other structures of this formula and put them higher, and DFT didn't calculate them, so one may still be lower. The nearest are in space groups C2/c and Cmcm, and are estimated to lie about 35 and 40 meV per atom higher.", "The relaxed crystal is itself among the listed phases, one from the Materials Project, and the Materials Project or the COD lists a sample in its space group.", "No moments survive from a start with parallel spins.", "The band gap is indirect, from Γ to a point near k = (0.59, 0, 0). The least direct gap lies at Γ. Here k is in the reciprocal axes of the conventional cell."]}, "run_times": {"relaxation_and_ground_state": ["r²SCAN single point, 3 runs (14 atoms): from 4 s (3×3×3 k-mesh) to 8 s (6×6×6 k-mesh) on 4 vCPUs, summing to 18 s.", "r²SCAN relaxation (14 atoms, 4×4×4 k-mesh, 5 steps): 6 s on 4 vCPUs (Intel Xeon 6975P-C).", "r²SCAN single point with band energies, 2 runs (14 atoms, 4×4×4 k-mesh): 5 s (bands at 33 k-points) and 6 s (bands at 8 k-points) on 4 vCPUs.", "r²SCAN+SOC single point with band energies (14 atoms, 3×3×3 k-mesh, bands at 10 k-points): 7 s on 4 vCPUs (AMD EPYC 9R45).", "Together these used 2.8 vCPU-minutes."]}}